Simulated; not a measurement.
{"material": "amorphous Ho₂Si₂O₇ on Si", "family": "amorphous insulators on silicon, germanium and other cubic channels", "design": {"channel": "Si", "host": "Si", "guest": "Ho", "share": 0.5, "nitrogen": 0}, "what": "one periodic stack of amorphous Ho₂Si₂O₇ and Si(001), with two interfaces", "formula": "Ho22O93Si110", "method": "A stack is periodic, with two abrupt interfaces on Si(001), and has no native oxide, interlayer, hydrogen or fixed charge. The insulator has just enough extra anions to take the electrons of the faces' cut bonds. The insulator was melted and quenched between the faces by the learned potential PET-MAD, with every mass set to 25 u, under restraints that keep the channel whole, its back bonds free of anions, the anions apart and the film unpolarised. Then r²SCAN relaxed it for up to about eight steps at one k-point, with the channel's inner planes held, and lined up the two sides by the potentials at their atoms. The insulator's edges are medians over 6 cells of the glass alone, which PET-MAD quenched and r²SCAN relaxed. They are from PBE0 with 1/ε∞ of exact exchange, in one snapshot of PET-MAD's zero-point and 300 K vibrations. The channel's edges are HSE06's at r²SCAN's lattice, with the valence edge raised as spin–orbit coupling raises r²SCAN's. The code is our DFT code, but for the channel's lattice and spin–orbit shift and the glass's ε∞, which are VASP's.", "check_against_measurements": {"summary": "This method failed its check, against internal photoemission from one group on 12 channels and photoemission from seven groups on silicon. Between channels, a change in the insulator's conduction edge over the channel's valence edge was 0.68 eV off (root mean square), where 0.5 was allowed and predicting no change gives 0.70. A change of insulator was 0.69 eV off for electrons, against 0.64, and 0.87 for holes, against 0.92. Without silica, both were about twice as far off as predicting no change. Against internal photoemission, the conduction edges of insulators other than silica lay 0.5 eV too low on silicon, on average, and 0.5 eV too high on germanium. Barriers for holes were 0.7 eV too high on average, and Al₂O₃'s and HfO₂'s on silicon 0.9 to 2.3 eV too high. Nine of the alloy channels weren't compared, SiGe among them. The channel's gap, which the barrier for electrons subtracts, is unchecked, as are the density, the permittivity and the bonds.", "properties": {}}, "known_limit": "Where our DFT code holds a lanthanide's 4f shell in the core, it uses pslibrary's PAW files with an added f projector. That projector was set by agreement with VASP, so a repeat in VASP isn't wholly independent.", "caveats": ["The potential feels no long-range field, and it sets where the ions near the interface end up, and so the interface's dipole. Melting eight pairs again in r²SCAN moved their mean barriers by up to 0.7 eV, and the standard errors leave that out.", "A stack has a gap if r²SCAN gives it over 0.3 eV at its one k-point. The others are averaged in, and the mean is unsound if they are the majority.", "The learned potential treated Ho as Y. DFT has Ho with its 4f shell in the core, so the edges leave out any 4f levels.", "By our own rule, a cell is partly crystallised if its cations' strongest Bragg peak is over half a perfect crystal's. Glassy ones have 0.15 to 0.4 of it, and some lie between.", "The hybrid's gaps of these glasses can miss those of real films by about 2 eV either way. Silica's is 9.9 eV against a measured 8.9 (Afanas'ev and Stesmans, 2000)."], "against_photoemission": "This very pair wasn't compared. In the check's Si₀.₆Hf₀.₄O₂ on Si, the insulator's conduction edge over the channel's valence edge is 0.28 eV above one group's measured value, and the barrier for holes is 1.22 eV above one group's measured value. In the check's SiO₂ on Si, the insulator's conduction edge over the channel's valence edge is 0.11 eV below the median of 3 series of measurements (whose values span 0.2 eV), and the barrier for holes is 1.13 eV above the median of 5 series of measurements (whose values span 0.5 eV). This design may miss by another amount.", "this_stack": {"electron_barrier_ev": 2.512, "hole_barrier_ev": 3.67, "r2scan_gap_at_one_k_point_ev": 1.161}, "mean_of_all_stacks": {"electron_barrier_ev": 2.072, "hole_barrier_ev": 4.111, "percent_with_a_gap": 100.0}, "partly_crystallised": false, "strongest_bragg_peak_of_the_cations": 0.155, "mean_atom_of_the_channel_faces": {"bonds_to_insulator_anions": 2.0, "bonds_to_insulator_cations": 0.0, "bonds_along_the_face": 0.0, "share_with_under_four_bonds": 0.0}, "largest_force_left_ev_angstrom": 0.036, "quench_ps": 13.8, "structure_from_learned_potential": {"lattice_angstrom": [[10.88, 0.0, 0.0], [0.0, 10.88, 0.0], [0.0, 0.0, 32.56]], "sites_fractional": [["Si", 0.9865, 0.9842, 0.4161], ["Si", 0.2879, 0.2681, 0.4163], ["Si", 0.0358, 0.5196, 0.4149], ["Si", 0.2297, 0.7405, 0.417], ["Si", 0.5242, 0.0266, 0.4185], ["Si", 0.7359, 0.2303, 0.4225], ["Si", 0.4746, 0.4926, 0.4198], ["Si", 0.7741, 0.7836, 0.4216], ["Si", 0.1367, 0.3725, 0.3753], ["Si", 0.386, 0.127, 0.3739], ["Si", 0.1219, 0.8753, 0.3738], ["Si", 0.3718, 0.6284, 0.3754], ["Si", 0.6278, 0.3804, 0.3815], ["Si", 0.8719, 0.1254, 0.377], ["Si", 0.6316, 0.8807, 0.377], ["Si", 0.8769, 0.6291, 0.38], ["Si", 0.0001, 0.2506, 0.3355], ["Si", 0.2525, 0.0015, 0.3345], ["Si", 0.998, 0.7477, 0.3339], ["Si", 0.2524, 0.5016, 0.3328], ["Si", 0.5088, 0.2573, 0.3345], ["Si", 0.7511, 0.0033, 0.3335], ["Si", 0.502, 0.754, 0.3354], ["Si", 0.7521, 0.5019, 0.3372], ["Si", 0.125, 0.125, 0.2924], ["Si", 0.375, 0.375, 0.2924], ["Si", 0.125, 0.625, 0.2924], ["Si", 0.375, 0.875, 0.2924], ["Si", 0.625, 0.125, 0.2924], ["Si", 0.875, 0.375, 0.2924], ["Si", 0.625, 0.625, 0.2924], ["Si", 0.875, 0.875, 0.2924], ["Si", 0.0, 0.0, 0.2506], ["Si", 0.25, 0.25, 0.2506], ["Si", 0.0, 0.5, 0.2506], ["Si", 0.25, 0.75, 0.2506], ["Si", 0.5, 0.0, 0.2506], ["Si", 0.75, 0.25, 0.2506], ["Si", 0.5, 0.5, 0.2506], ["Si", 0.75, 0.75, 0.2506], ["Si", 0.125, 0.375, 0.2088], ["Si", 0.375, 0.125, 0.2088], ["Si", 0.125, 0.875, 0.2088], ["Si", 0.375, 0.625, 0.2088], ["Si", 0.625, 0.375, 0.2088], ["Si", 0.875, 0.125, 0.2088], ["Si", 0.625, 0.875, 0.2088], ["Si", 0.875, 0.625, 0.2088], ["Si", 0.0, 0.25, 0.1671], ["Si", 0.25, 0.0, 0.1671], ["Si", 0.0, 0.75, 0.1671], ["Si", 0.25, 0.5, 0.1671], ["Si", 0.5, 0.25, 0.1671], ["Si", 0.75, 0.0, 0.1671], ["Si", 0.5, 0.75, 0.1671], ["Si", 0.75, 0.5, 0.1671], ["Si", 0.125, 0.125, 0.1253], ["Si", 0.375, 0.375, 0.1253], ["Si", 0.125, 0.625, 0.1253], ["Si", 0.375, 0.875, 0.1253], ["Si", 0.625, 0.125, 0.1253], ["Si", 0.875, 0.375, 0.1253], ["Si", 0.625, 0.625, 0.1253], ["Si", 0.875, 0.875, 0.1253], ["Si", 0.9966, 0.0021, 0.0829], ["Si", 0.2505, 0.2491, 0.0809], ["Si", 0.0007, 0.4944, 0.0811], ["Si", 0.2512, 0.7529, 0.0847], ["Si", 0.4999, 0.9952, 0.0833], ["Si", 0.7589, 0.2465, 0.0859], ["Si", 0.4959, 0.5027, 0.0837], ["Si", 0.7546, 0.7472, 0.0819], ["Si", 0.1253, 0.3737, 0.0359], ["Si", 0.3692, 0.1089, 0.0404], ["Si", 0.1244, 0.8739, 0.0439], ["Si", 0.3759, 0.6373, 0.041], ["Si", 0.6283, 0.3671, 0.049], ["Si", 0.8786, 0.1337, 0.0395], ["Si", 0.6316, 0.879, 0.0409], ["Si", 0.8733, 0.6142, 0.0379], ["Si", 0.0218, 0.2239, 0.9916], ["Si", 0.2225, 0.0042, 0.9959], ["Si", 0.0213, 0.7317, 0.0028], ["Si", 0.2291, 0.5357, 0.0012], ["Si", 0.5244, 0.2225, 0.0104], ["Si", 0.7304, 0.0314, 0.0007], ["Si", 0.5303, 0.7353, 0.9992], ["Si", 0.7151, 0.5017, 0.0015], ["O", 0.4106, 0.7807, 0.7083], ["O", 0.4925, 0.9612, 0.8042], ["O", 0.2225, 0.1745, 0.6722], ["Ho", 0.8239, 0.3482, 0.8275], ["Si", 0.3557, 0.7159, 0.5716], ["O", 0.4825, 0.4221, 0.9108], ["O", 0.0123, 0.3316, 0.7949], ["O", 0.3772, 0.3503, 0.7741], ["O", 0.5453, 0.1716, 0.7674], ["O", 0.9962, 0.3843, 0.877], ["O", 0.2703, 0.197, 0.4595], ["Ho", 0.5009, 0.7631, 0.4753], ["O", 0.8866, 0.8801, 0.4323], ["O", 0.5056, 0.1455, 0.6374], ["Si", 0.0028, 0.4333, 0.6485], ["Si", 0.0637, 0.0769, 0.5534], ["Si", 0.3388, 0.4925, 0.7686], ["O", 0.3066, 0.9853, 0.7244], ["Si", 0.789, 0.0721, 0.5735], ["O", 0.1248, 0.1822, 0.5249], ["O", 0.7633, 0.7723, 0.9257], ["O", 0.0233, 0.2865, 0.6416], ["O", 0.4067, 0.554, 0.7294], ["O", 0.8983, 0.5529, 0.8205], ["Si", 0.9105, 0.9377, 0.6511], ["Si", 0.9001, 0.6724, 0.7915], ["Ho", 0.3394, 0.1729, 0.7341], ["O", 0.0857, 0.9112, 0.8272], ["O", 0.5568, 0.7235, 0.7677], ["O", 0.7035, 0.0191, 0.5379], ["Si", 0.497, 0.6707, 0.7249], ["Si", 0.6313, 0.2228, 0.6341], ["O", 0.5156, 0.3218, 0.5277], ["O", 0.9859, 0.0615, 0.6694], ["Si", 0.8855, 0.5561, 0.5696], ["Si", 0.0505, 0.2094, 0.7695], ["O", 0.6821, 0.3712, 0.8769], ["Si", 0.6228, 0.744, 0.9124], ["O", 0.902, 0.479, 0.6805], ["O", 0.3702, 0.0974, 0.5364], ["O", 0.3418, 0.8975, 0.8671], ["Ho", 0.5608, 0.1277, 0.512], ["O", 0.7976, 0.984, 0.9586], ["O", 0.6758, 0.0758, 0.8332], ["Si", 0.9969, 0.2446, 0.8938], ["O", 0.6229, 0.6005, 0.8997], ["O", 0.9038, 0.4737, 0.5283], ["Si", 0.6274, 0.3042, 0.7602], ["O", 0.3866, 0.1844, 0.8639], ["O", 0.3023, 0.4969, 0.9592], ["O", 0.8152, 0.9179, 0.6888], ["O", 0.9956, 0.8236, 0.6414], ["O", 0.2894, 0.2739, 0.9299], ["O", 0.2157, 0.6709, 0.5543], ["O", 0.6207, 0.1341, 0.4375], ["Ho", 0.6986, 0.4634, 0.6783], ["O", 0.9744, 0.8085, 0.9624], ["O", 0.0661, 0.046, 0.4515], ["O", 0.5266, 0.7766, 0.9503], ["Ho", 0.1087, 0.8263, 0.5878], ["Ho", 0.9623, 0.3021, 0.5014], ["O", 0.712, 0.4419, 0.955], ["Si", 0.6353, 0.4571, 0.9124], ["O", 0.9189, 0.1284, 0.5527], ["Ho", 0.3253, 0.1215, 0.6096], ["O", 0.1288, 0.6339, 0.4351], ["O", 0.307, 0.3092, 0.5889], ["O", 0.6005, 0.3717, 0.6268], ["Ho", 0.2193, 0.4808, 0.5954], ["O", 0.1683, 0.7737, 0.7082], ["Ho", 0.4345, 0.7628, 0.8229], ["O", 0.1255, 0.635, 0.9851], ["O", 0.1674, 0.4374, 0.5297], ["O", 0.4015, 0.582, 0.592], ["O", 0.5007, 0.5697, 0.4606], ["O", 0.4574, 0.7463, 0.5374], ["O", 0.1257, 0.052, 0.5977], ["O", 0.746, 0.5548, 0.5855], ["Ho", 0.8871, 0.9927, 0.8314], ["O", 0.0224, 0.2332, 0.7187], ["O", 0.4648, 0.3248, 0.9803], ["O", 0.6188, 0.6149, 0.997], ["Ho", 0.2385, 0.0082, 0.4849], ["Si", 0.381, 0.38, 0.9449], ["Ho", 0.4626, 0.3759, 0.8381], ["Si", 0.8685, 0.8737, 0.9344], ["O", 0.2534, 0.3749, 0.8574], ["O", 0.7702, 0.2618, 0.7615], ["O", 0.8384, 0.9806, 0.6091], ["O", 0.1305, 0.1695, 0.8837], ["O", 0.6187, 0.6469, 0.6966], ["O", 0.7096, 0.1872, 0.5919], ["Si", 0.2599, 0.2452, 0.8815], ["Si", 0.1481, 0.7882, 0.81], ["O", 0.6205, 0.1284, 0.986], ["O", 0.9816, 0.484, 0.6019], ["O", 0.9638, 0.6805, 0.5582], ["O", 0.2866, 0.8073, 0.4577], ["O", 0.2703, 0.8044, 0.7794], ["Si", 0.0752, 0.1836, 0.6738], ["Ho", 0.3092, 0.2949, 0.5205], ["O", 0.0107, 0.4497, 0.4578], ["O", 0.4693, 0.9799, 0.4632], ["O", 0.6249, 0.3889, 0.8008], ["O", 0.6958, 0.7541, 0.4617], ["Ho", 0.566, 0.469, 0.5703], ["Ho", 0.0757, 0.5938, 0.5069], ["Si", 0.6064, 0.0461, 0.7899], ["O", 0.7285, 0.2208, 0.6718], ["O", 0.0903, 0.9437, 0.5311], ["Ho", 0.4959, 0.0133, 0.8708], ["O", 0.8288, 0.7991, 0.8019], ["O", 0.5796, 0.8213, 0.8731], ["O", 0.1842, 0.704, 0.8498], ["Ho", 0.1053, 0.4883, 0.8302], ["O", 0.5838, 0.3698, 0.7195], ["O", 0.8007, 0.2618, 0.4655], ["Ho", 0.731, 0.7956, 0.7365], ["Si", 0.2852, 0.8424, 0.7271], ["O", 0.895, 0.1748, 0.8663], ["O", 0.8688, 0.6448, 0.7431], ["O", 0.9528, 0.0968, 0.7776], ["Ho", 0.8286, 0.1144, 0.7192], ["O", 0.9426, 0.9199, 0.8949], ["O", 0.3759, 0.3827, 0.4324], ["O", 0.1908, 0.5112, 0.7637], ["O", 0.2494, 0.9406, 0.9527], ["O", 0.9772, 0.2466, 0.9443], ["Ho", 0.0708, 0.61, 0.717], ["O", 0.7029, 0.99, 0.7574], ["O", 0.1335, 0.4985, 0.6606], ["O", 0.0497, 0.702, 0.7847], ["Ho", 0.1652, 0.8865, 0.8934], ["O", 0.388, 0.5569, 0.8118], ["O", 0.1226, 0.1145, 0.9891], ["O", 0.3114, 0.83, 0.5997], ["O", 0.1909, 0.1747, 0.7737]]}, "structure_after_r2scan": {"lattice_angstrom": [[10.88, 0.0, 0.0], [0.0, 10.88, 0.0], [0.0, 0.0, 32.56]], "sites_fractional": [["Si", 0.9856, 0.9807, 0.4157], ["Si", 0.2874, 0.2668, 0.4162], ["Si", 0.0358, 0.5172, 0.4146], ["Si", 0.228, 0.7385, 0.4168], ["Si", 0.5231, 0.026, 0.4183], ["Si", 0.7349, 0.2286, 0.4223], ["Si", 0.473, 0.4913, 0.4199], ["Si", 0.7721, 0.7841, 0.4212], ["Si", 0.1361, 0.371, 0.3751], ["Si", 0.3844, 0.1258, 0.3738], ["Si", 0.1209, 0.8729, 0.3735], ["Si", 0.3715, 0.6275, 0.3756], ["Si", 0.6272, 0.3797, 0.3821], ["Si", 0.8715, 0.1244, 0.3773], ["Si", 0.6314, 0.8811, 0.3767], ["Si", 0.8756, 0.6274, 0.3808], ["Si", 0.9992, 0.2497, 0.3353], ["Si", 0.2512, 0.9999, 0.3343], ["Si", 0.9966, 0.7455, 0.3338], ["Si", 0.2522, 0.5009, 0.3327], ["Si", 0.5085, 0.2565, 0.3346], ["Si", 0.7513, 0.0037, 0.3332], ["Si", 0.5016, 0.7535, 0.3353], ["Si", 0.7512, 0.501, 0.3371], ["Si", 0.125, 0.125, 0.2924], ["Si", 0.375, 0.375, 0.2924], ["Si", 0.125, 0.625, 0.2924], ["Si", 0.375, 0.875, 0.2924], ["Si", 0.625, 0.125, 0.2924], ["Si", 0.875, 0.375, 0.2924], ["Si", 0.625, 0.625, 0.2924], ["Si", 0.875, 0.875, 0.2924], ["Si", 0.0, 0.0, 0.2506], ["Si", 0.25, 0.25, 0.2506], ["Si", 0.0, 0.5, 0.2506], ["Si", 0.25, 0.75, 0.2506], ["Si", 0.5, 0.0, 0.2506], ["Si", 0.75, 0.25, 0.2506], ["Si", 0.5, 0.5, 0.2506], ["Si", 0.75, 0.75, 0.2506], ["Si", 0.125, 0.375, 0.2088], ["Si", 0.375, 0.125, 0.2088], ["Si", 0.125, 0.875, 0.2088], ["Si", 0.375, 0.625, 0.2088], ["Si", 0.625, 0.375, 0.2088], ["Si", 0.875, 0.125, 0.2088], ["Si", 0.625, 0.875, 0.2088], ["Si", 0.875, 0.625, 0.2088], ["Si", 0.0, 0.25, 0.1671], ["Si", 0.25, 0.0, 0.1671], ["Si", 0.0, 0.75, 0.1671], ["Si", 0.25, 0.5, 0.1671], ["Si", 0.5, 0.25, 0.1671], ["Si", 0.75, 0.0, 0.1671], ["Si", 0.5, 0.75, 0.1671], ["Si", 0.75, 0.5, 0.1671], ["Si", 0.125, 0.125, 0.1253], ["Si", 0.375, 0.375, 0.1253], ["Si", 0.125, 0.625, 0.1253], ["Si", 0.375, 0.875, 0.1253], ["Si", 0.625, 0.125, 0.1253], ["Si", 0.875, 0.375, 0.1253], ["Si", 0.625, 0.625, 0.1253], ["Si", 0.875, 0.875, 0.1253], ["Si", 0.9963, 0.0025, 0.0829], ["Si", 0.2496, 0.248, 0.0806], ["Si", 0.9993, 0.4949, 0.0811], ["Si", 0.2481, 0.7552, 0.0844], ["Si", 0.4981, 0.9963, 0.0835], ["Si", 0.7562, 0.2494, 0.0855], ["Si", 0.4946, 0.504, 0.0839], ["Si", 0.7534, 0.7468, 0.082], ["Si", 0.1227, 0.3727, 0.0358], ["Si", 0.3659, 0.106, 0.0397], ["Si", 0.1186, 0.8731, 0.0424], ["Si", 0.373, 0.6378, 0.0415], ["Si", 0.6228, 0.3679, 0.0479], ["Si", 0.8775, 0.1344, 0.0401], ["Si", 0.6295, 0.8786, 0.0416], ["Si", 0.8693, 0.6125, 0.0376], ["Si", 0.0185, 0.2235, 0.9915], ["Si", 0.2173, 0.0025, 0.9946], ["Si", 0.016, 0.7284, 0.0016], ["Si", 0.2269, 0.5353, 0.0022], ["Si", 0.5213, 0.2194, 0.01], ["Si", 0.7304, 0.0302, 0.0022], ["Si", 0.5258, 0.7373, 0.9999], ["Si", 0.7088, 0.503, 0.0007], ["O", 0.3929, 0.7798, 0.7089], ["O", 0.4779, 0.9592, 0.8014], ["O", 0.2168, 0.1724, 0.6741], ["Ho", 0.8088, 0.3444, 0.8266], ["Si", 0.351, 0.706, 0.5704], ["O", 0.4727, 0.4222, 0.9097], ["O", 0.9962, 0.3318, 0.7942], ["O", 0.3657, 0.3486, 0.7739], ["O", 0.532, 0.1676, 0.7647], ["O", 0.9794, 0.3842, 0.8763], ["O", 0.2717, 0.1946, 0.4597], ["Ho", 0.4974, 0.7597, 0.4749], ["O", 0.8848, 0.8792, 0.4331], ["O", 0.507, 0.1431, 0.6304], ["Si", 0.9927, 0.4305, 0.6481], ["Si", 0.0632, 0.0718, 0.5522], ["Si", 0.3273, 0.4909, 0.7686], ["O", 0.2824, 0.9802, 0.7272], ["Si", 0.7859, 0.0739, 0.5732], ["O", 0.1228, 0.1782, 0.524], ["O", 0.7506, 0.7818, 0.9223], ["O", 0.0189, 0.2842, 0.6422], ["O", 0.3949, 0.5527, 0.7293], ["O", 0.8768, 0.5483, 0.8191], ["Si", 0.9056, 0.9361, 0.6501], ["Si", 0.8829, 0.6691, 0.7909], ["Ho", 0.3208, 0.1662, 0.7371], ["O", 0.07, 0.9051, 0.8269], ["O", 0.5454, 0.724, 0.7667], ["O", 0.6933, 0.0225, 0.5393], ["Si", 0.4833, 0.6711, 0.7243], ["Si", 0.6307, 0.2234, 0.6316], ["O", 0.5087, 0.3174, 0.5278], ["O", 0.9798, 0.0595, 0.6693], ["Si", 0.8806, 0.5526, 0.568], ["Si", 0.0361, 0.2073, 0.7705], ["O", 0.6717, 0.3802, 0.8752], ["Si", 0.6087, 0.7497, 0.912], ["O", 0.89, 0.4735, 0.68], ["O", 0.3648, 0.0946, 0.5367], ["O", 0.3237, 0.898, 0.8631], ["Ho", 0.5525, 0.1245, 0.5112], ["O", 0.8015, 0.9814, 0.961], ["O", 0.6631, 0.0695, 0.8305], ["Si", 0.983, 0.2449, 0.8935], ["O", 0.6076, 0.6055, 0.9004], ["O", 0.9027, 0.4702, 0.5269], ["Si", 0.6157, 0.2996, 0.7588], ["O", 0.3731, 0.1885, 0.862], ["O", 0.3024, 0.4965, 0.9606], ["O", 0.8129, 0.9128, 0.6885], ["O", 0.9915, 0.8248, 0.6383], ["O", 0.2748, 0.2803, 0.9276], ["O", 0.2115, 0.6622, 0.5528], ["O", 0.6184, 0.1341, 0.4378], ["Ho", 0.6872, 0.466, 0.6778], ["O", 0.9677, 0.7955, 0.9592], ["O", 0.0684, 0.0414, 0.4508], ["O", 0.518, 0.7824, 0.9513], ["Ho", 0.1062, 0.8204, 0.5856], ["Ho", 0.9624, 0.2997, 0.5005], ["O", 0.7028, 0.4431, 0.9539], ["Si", 0.6245, 0.4616, 0.9118], ["O", 0.9175, 0.119, 0.5512], ["Ho", 0.3223, 0.1188, 0.6077], ["O", 0.1269, 0.6322, 0.4353], ["O", 0.297, 0.3031, 0.5889], ["O", 0.5978, 0.3729, 0.6258], ["Ho", 0.2117, 0.4744, 0.5953], ["O", 0.1496, 0.7664, 0.7097], ["Ho", 0.4243, 0.7614, 0.8215], ["O", 0.123, 0.6329, 0.9853], ["O", 0.1612, 0.4306, 0.5306], ["O", 0.3943, 0.5707, 0.5906], ["O", 0.4979, 0.5675, 0.4612], ["O", 0.454, 0.7363, 0.5367], ["O", 0.1239, 0.0479, 0.5968], ["O", 0.7395, 0.5535, 0.5819], ["Ho", 0.8757, 0.9908, 0.8318], ["O", 0.0137, 0.2283, 0.7194], ["O", 0.4586, 0.3105, 0.9767], ["O", 0.6148, 0.6178, 0.9953], ["Ho", 0.2377, 0.0051, 0.4837], ["Si", 0.3734, 0.3775, 0.9443], ["Ho", 0.4512, 0.3791, 0.8378], ["Si", 0.8628, 0.8725, 0.934], ["O", 0.2391, 0.3792, 0.855], ["O", 0.7579, 0.2557, 0.7606], ["O", 0.827, 0.9826, 0.61], ["O", 0.1169, 0.1737, 0.8818], ["O", 0.6044, 0.6486, 0.6954], ["O", 0.7198, 0.1977, 0.5911], ["Si", 0.2455, 0.25, 0.8793], ["Si", 0.1327, 0.7811, 0.8109], ["O", 0.6216, 0.127, 0.9868], ["O", 0.9713, 0.4783, 0.6014], ["O", 0.9628, 0.6752, 0.5574], ["O", 0.2857, 0.8063, 0.4574], ["O", 0.2552, 0.7945, 0.7803], ["Si", 0.0692, 0.1808, 0.6745], ["Ho", 0.3038, 0.2906, 0.5207], ["O", 0.0136, 0.4447, 0.4575], ["O", 0.4675, 0.9786, 0.4631], ["O", 0.6116, 0.3796, 0.8003], ["O", 0.6902, 0.7547, 0.4606], ["Ho", 0.5616, 0.4664, 0.5685], ["Ho", 0.0731, 0.5867, 0.5066], ["Si", 0.5941, 0.0424, 0.7871], ["O", 0.7186, 0.2153, 0.6717], ["O", 0.0936, 0.9391, 0.53], ["Ho", 0.4759, 0.0138, 0.8665], ["O", 0.8148, 0.7983, 0.8003], ["O", 0.5591, 0.8234, 0.8727], ["O", 0.1667, 0.6989, 0.8513], ["Ho", 0.0859, 0.4871, 0.8299], ["O", 0.5765, 0.372, 0.7188], ["O", 0.8023, 0.2593, 0.4652], ["Ho", 0.7203, 0.794, 0.7343], ["Si", 0.266, 0.8363, 0.7285], ["O", 0.8804, 0.1738, 0.8661], ["O", 0.856, 0.6436, 0.7419], ["O", 0.9383, 0.0947, 0.7783], ["Ho", 0.8194, 0.1105, 0.7181], ["O", 0.9361, 0.9224, 0.8947], ["O", 0.3733, 0.3823, 0.4325], ["O", 0.1792, 0.5091, 0.7642], ["O", 0.2396, 0.9398, 0.9506], ["O", 0.9694, 0.2464, 0.9443], ["Ho", 0.0569, 0.6015, 0.7178], ["O", 0.6874, 0.9866, 0.7536], ["O", 0.1217, 0.4986, 0.6604], ["O", 0.0346, 0.6926, 0.7862], ["Ho", 0.1528, 0.8798, 0.893], ["O", 0.3806, 0.557, 0.8111], ["O", 0.1212, 0.1162, 0.9874], ["O", 0.3055, 0.8184, 0.5989], ["O", 0.176, 0.1732, 0.7773]]}, "definitions": "The barrier for holes is the channel's valence edge less the insulator's, and that for electrons is the insulator's conduction edge less the channel's. By our own rule, the glass's valence edge passes over one filled level for every 20 anions, which in oxides usually puts it 0.2 to 0.7 eV under the highest, and with nitrogen can put it further. Its conduction edge passes over up to as many empty levels that are spread over fewer than ten atoms.", "run_times": ["r²SCAN and HSE06 on the channel's crystal in our DFT code (8 atoms): 26 s on 16 vCPUs (Intel Xeon).", "melt, quench and vibrations of the glass with PET-MAD, 6 runs (110 atoms): 1,459 to 1,512 s each on 4 vCPUs (AMD EPYC).", "r²SCAN relaxation of the glass in our DFT code, 6 runs (110 atoms): 157 to 407 s each on 16 vCPUs (AMD EPYC, Intel Xeon).", "levels of the glass in our DFT code, once with HSE06 and twice with dielectric-dependent PBE0, 6 runs (110 atoms): 217 to 561 s each on 16 vCPUs (AMD EPYC, Intel Xeon).", "melt and quench of the insulator on the channel with PET-MAD, 10 runs (225 atoms): 557 to 1,465 s each on 16 vCPUs (AMD EPYC, Intel Xeon).", "r²SCAN relaxation of the stack in our DFT code, 10 runs (225 atoms): 136 to 339 s each on 16 vCPUs (AMD EPYC, Intel Xeon)."]}